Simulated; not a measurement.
{"formula": "RbOH", "space_group": "Cmc2_1", "property": "spin–orbit splittings at the band edges", "method": {"name": "r²SCAN with spin–orbit coupling", "program": "dft", "known_error": "In our tests on 11 semiconductors with no atom heavier than tellurium, r²SCAN's split-off energies were typically 5% under the measured ones (in Carrier and Wei, arXiv:cond-mat/0403409), while its gaps are usually too narrow, and its spin splittings have had only one test against measurement (Sakano et al., arXiv:1205.3005)."}, "notes": ["The bands, and so the gap, were made self-consistent with spin–orbit coupling, with no atom moved.", "The remaining notes are on the crystal's structure and ground state.", "The gap in r²SCAN is typically 20 to 30% too narrow, by our tests."], "values": {"r²SCAN_gap_without_the_coupling_eV": 4.33, "r²SCAN_gap_with_the_coupling_eV": 4.33, "valence_top_at": "Γ", "conduction_bottom_at": "Γ", "valence_spin_splitting_meV": 0, "valence_spin_splitting_coefficient_α_eV_Å": "under 0.05", "conduction_spin_splitting_meV": 0, "conduction_spin_splitting_coefficient_α_eV_Å": "under 0.05"}, "structure": {"cell": {"a": 4.121, "b": 10.845, "c": 4.217}, "sites": [["Rb", "4a", 0, 0.1381, 0], ["O", "4a", 0, 0.3995, 0.0232], ["H", "4a", 0, 0.4656, 0.8678]], "relaxed_in": "r²SCAN", "starting_structure": "a calculated one from the Materials Project"}, "ground_state": {"method": "r²SCAN", "program": "dft", "energy_above_hull_meV_per_atom": 0, "magnetic_order": "none"}, "notes_on_the_results": {"notes": ["Without the coupling, neither edge is a threefold level that lies clear of the other bands, so no split-off energy is given.", "Spins at the valence edge: the band's two branches lie within 1 meV of each other. Near Γ they have no splitting that is linear in k, or one with a coefficient under 0.05 eV Å.", "Spins at the conduction edge: the band's two branches lie within 1 meV of each other. Near Γ they have no splitting that is linear in k, or one with a coefficient under 0.05 eV Å."]}, "run_times": {"this_property": ["r²SCAN+SOC single point with band energies (6 atoms, 120 k-points, with a search for the band edges over many further k-points): 10 s on 16 vCPUs (AMD EPYC)."]}}